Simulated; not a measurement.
{"formula": "HgNp2Br6", "space_group": "P-31m", "property": "band gap", "method": {"name": "HSE06, without phonons or spin–orbit coupling", "program": "dft", "known_error": "We have no test on such magnets, and in our tests on four magnetic dioxides of actinides HSE06 missed the measured gap by 0.3 eV on average."}, "notes": ["Spin–orbit coupling, which is left out, splits a partly filled f shell, and may change this gap markedly.", "The remaining notes are on the crystal's structure and ground state.", "A partly filled 5f shell has several states in r²SCAN, and a calculation can end in one that is up to 0.1 eV per atom above the lowest, with another gap and another ranking of the magnetic orders.", "The ground state's moments on neptunium are the spins alone, without the orbital moments that spin–orbit coupling brings. The real moments on neptunium, and their order, may be quite different, or they may vanish.", "r²SCAN puts the filled 5f levels of neptunium too high and the empty ones too low, so the real gap may be much wider than r²SCAN's, as it was by 1.5 to 2 eV in our tests of three dioxides.", "r²SCAN+rVV10 can choose the wrong magnetic order, or give one to a crystal that really has none."], "caution": "Some of these results are doubtful; see the notes after them.", "structure": {"cell": {"a": 7.674, "c": 7.034}, "sites": [["Hg", "1a", 0, 0, 0], ["Np", "2d", "1/3", "2/3", 0.5], ["Br", "6k", 0.3943, 0, 0.2602]], "relaxed_in": "r²SCAN+rVV10", "starting_structure": "a calculated one from the Alexandria database"}, "values": {"band_gap_eV": 3.1, "gap_type": "indirect", "valence_top_at": "A", "conduction_bottom_at": "K", "least_direct_gap_eV": 3.21, "least_direct_gap_at": "A", "band_gap_with_spin_orbit_eV": null}, "ground_state": {"method": "r²SCAN+rVV10", "program": "dft", "energy_above_hull_meV_per_atom": 172, "band_gap_eV": 1.88, "band_gap_with_spin_orbit_eV": 1.74, "magnetic_order": "antiferromagnetic"}, "notes_on_the_results": {"notes": ["HSE06's state is the lower of two that were found with the d or f orbitals filled differently, by 13 meV per atom.", "HSE06 with spin–orbit coupling isn't set up here for magnets. The change that the coupling makes in r²SCAN+rVV10 would leave a gap of 2.96 eV, but what it does to this partly filled shell there needn't hold in HSE06.", "The remaining notes are on the crystal's structure and ground state.", "The crystal's relaxation moved far from the starting structure.", "The crystal's strongest bonds, judged by their lengths, formed layers before its relaxation, and now form a three-dimensional network."]}, "run_times": {"this_property": ["HSE06 single point with band energies, 2 runs (9 atoms, 3×3×3 k-mesh, bands at 5 k-points, spin-polarised): 3.9 to 7.2 min each on 16 vCPUs (Intel Xeon).", "PBEsol+U single point, 2 runs (9 atoms, 2×2×2 k-mesh, spin-polarised): 40 to 76 s each on 4 vCPUs (Intel Xeon).", "PBEsol+U search for the lowest filling of the orbitals (9 atoms, 2×2×2 k-mesh, spin-polarised, light settings): 2.4 min on 4 vCPUs (Intel Xeon).", "Together these used 3.3 vCPU-hours."]}}